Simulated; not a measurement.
{"formula": "Y5In3Al", "space_group": "P6_3/mcm", "property": "Bader charges", "method": {"name": "r²SCAN, with Bader's analysis of the density", "program": "our DFT code", "known_error": "In our tests on over 100 crystals, our DFT code's and VASP's mean charges of an element differed by 0.01 e in the median, and by about 0.3 e at most, in perchlorates, where our DFT code's match a calculation with all the electrons."}, "notes": ["Sites are numbered by element in the order of the structure's list, and are given only where an element's atoms differ by 0.05 e or more.", "A Bader charge is not an oxidation state: in a salt it's usually smaller, and in an alloy it also counts how the atoms share the space.", "Our own script averages the atoms' charges, and gives any maximum of the density on a bond between two like atoms of a non-metal or metalloid to those atoms.", "Electrons between the atoms, as in an electride, count as an atom's unless the density has a maximum there."], "caution": "The crystal's structure or ground state is in some doubt; see the notes after the results.", "values": {"mean_charges_e": {"Y": 1.41, "In": -1.97, "Al": -1.15}, "charges_of_unlike_sites_e": {"Y1": 1.35, "Y2": 1.45}, "mean_basin_volumes_Å3": {"Y": 18.9, "In": 40.2, "Al": 29.4}}, "structure": {"cell": {"a": 9.225, "c": 6.638}, "sites": [["Y", "4d", "1/3", "2/3", 0], ["Y", "6g", 0.2753, 0, 0.25], ["In", "6g", 0.6219, 0, 0.25], ["Al", "2b", 0, 0, 0]], "relaxed_in": "r²SCAN", "starting_structure": "a calculated one from the Alexandria database"}, "ground_state": {"method": "r²SCAN", "program": "our DFT code", "energy_above_hull_meV_per_atom": 46, "magnetic_order": "ferromagnetic"}, "notes_on_the_results": {"notes": ["The remaining notes are on the crystal's structure and ground state.", "DFT often gives a metal weak moments that the real one lacks, so this one's may not be real."]}, "run_times": {"this_property": ["Our DFT code, r²SCAN single point with Bader charges (18 atoms, 288 k-points, spin-polarised): 71 s on 16 vCPUs (AMD EPYC)."]}}